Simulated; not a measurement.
{"formula": "In3AlSb4", "space_group": "I-42m", "property": "shifts of the vibrations at Γ with pressure", "method": {"name": "harmonic modes at Γ, from force constants by displacements in r²SCAN+rVV10, in cells with 2% less and more volume, with the shape and atoms relaxed", "program": "The DFT code, with our own scripts for the modes and their slopes", "known_error": "In our tests on 14 insulators without moments, half of 62 measured slopes, all under 10 cm⁻¹ per GPa, were met within 0.4, and nine in ten within 1.1."}, "notes": ["A Grüneisen parameter is −d ln ν/d ln V, and a slope is that times the frequency over the bulk modulus, both at zero pressure and 0 K.", "Under 50 cm⁻¹ neither a Grüneisen parameter nor a slope counts as a value, since a small error in the forces can change them much.", "In our tests, two codes' Grüneisen parameters differed by up to 0.15 for lines above 170 cm⁻¹, and mostly by up to 0.4 for those from 90 to 150, and none under 90 was compared. For a line near 90 cm⁻¹ that pressure softens fast, they were −5.9 and −4.4.", "Polar modes are taken at their transverse frequencies.", "The values leave out spin–orbit coupling.", "The remaining notes are on the crystal's structure and ground state.", "Without spin–orbit coupling, a narrow gap in r²SCAN+rVV10 of a compound of Sb, Te, Hg or Tl can be too wide as well as too narrow.", "With spin–orbit coupling a gap in r²SCAN+rVV10 is usually too narrow, so it needn't be nearer the real one than the gap without."], "values": {"highest_mode_slope_cm-1_per_GPa": 8.9, "highest_mode_gruneisen_parameter": 1.42, "least_gruneisen_parameter_of_modes_from_50_cm-1": -0.6, "modes": [{"frequency_cm-1": 43, "symmetry": "E", "allowed_in": "Raman and infrared", "gruneisen_parameter": null, "slope_cm-1_per_GPa": null, "kinetic_energy_and_motion": "In 50%, Sb 48%"}, {"frequency_cm-1": 55, "symmetry": "B1", "allowed_in": "Raman", "gruneisen_parameter": -0.6, "slope_cm-1_per_GPa": -0.6, "kinetic_energy_and_motion": "In 61%, Sb 39%"}, {"frequency_cm-1": 66, "symmetry": "B2", "allowed_in": "Raman and infrared", "gruneisen_parameter": -0.6, "slope_cm-1_per_GPa": -0.9, "kinetic_energy_and_motion": "Sb 50%, In 41%"}, {"frequency_cm-1": 69, "symmetry": "E", "allowed_in": "Raman and infrared", "gruneisen_parameter": -0.6, "slope_cm-1_per_GPa": -0.8, "kinetic_energy_and_motion": "Sb 54%, In 41%"}, {"frequency_cm-1": 134, "symmetry": "A2", "allowed_in": "neither Raman nor infrared", "gruneisen_parameter": 1.3, "slope_cm-1_per_GPa": 3.6, "kinetic_energy_and_motion": "Sb 100%"}, {"frequency_cm-1": 134, "symmetry": "A1", "allowed_in": "Raman", "gruneisen_parameter": 1.4, "slope_cm-1_per_GPa": 3.8, "kinetic_energy_and_motion": "Sb 100%"}, {"frequency_cm-1": 149, "symmetry": "A1", "allowed_in": "Raman", "gruneisen_parameter": 1.3, "slope_cm-1_per_GPa": 3.9, "kinetic_energy_and_motion": "Sb 100%"}, {"frequency_cm-1": 150, "symmetry": "E", "allowed_in": "Raman and infrared", "gruneisen_parameter": 1.3, "slope_cm-1_per_GPa": 3.9, "kinetic_energy_and_motion": "In 75%, Sb 21%; stretches In–Sb"}, {"frequency_cm-1": 165, "symmetry": "B2", "allowed_in": "Raman and infrared", "gruneisen_parameter": 1.2, "slope_cm-1_per_GPa": 4.1, "kinetic_energy_and_motion": "In 70%, Sb 29%; stretches In–Sb"}, {"frequency_cm-1": 173, "symmetry": "E", "allowed_in": "Raman and infrared", "gruneisen_parameter": 1.67, "slope_cm-1_per_GPa": 5.9, "kinetic_energy_and_motion": "Sb 54%, In 46%; stretches In–Sb"}, {"frequency_cm-1": 176, "symmetry": "B2", "allowed_in": "Raman and infrared", "gruneisen_parameter": 1.34, "slope_cm-1_per_GPa": 4.8, "kinetic_energy_and_motion": "Sb 51%, In 48%; stretches In–Sb"}, {"frequency_cm-1": 177, "symmetry": "E", "allowed_in": "Raman and infrared", "gruneisen_parameter": 1.41, "slope_cm-1_per_GPa": 5.1, "kinetic_energy_and_motion": "Sb 52%, In 48%; stretches In–Sb"}, {"frequency_cm-1": 185, "symmetry": "B1", "allowed_in": "Raman", "gruneisen_parameter": 1.54, "slope_cm-1_per_GPa": 5.8, "kinetic_energy_and_motion": "Sb 61%, In 39%; stretches In–Sb"}, {"frequency_cm-1": 295, "symmetry": "E", "allowed_in": "Raman and infrared", "gruneisen_parameter": 1.49, "slope_cm-1_per_GPa": 9.0, "kinetic_energy_and_motion": "Al 86%; stretches Al–Sb"}, {"frequency_cm-1": 305, "symmetry": "B2", "allowed_in": "Raman and infrared", "gruneisen_parameter": 1.42, "slope_cm-1_per_GPa": 8.9, "kinetic_energy_and_motion": "Al 87%; stretches Al–Sb"}], "bulk_modulus_GPa": 49, "percent_change_of_axes_for_1_percent_of_volume": {"a": 0.34, "c": 0.33}}, "structure": {"cell": {"a": 6.425, "c": 12.845}, "sites": [["In", "2a", 0, 0, 0], ["In", "4d", 0, 0.5, 0.25], ["Al", "2b", 0, 0, 0.5], ["Sb", "8i", 0.2395, 0.2395, 0.3792]], "relaxed_in": "r²SCAN+rVV10", "starting_structure": "a guess, made by putting other elements into another crystal's structure, and relaxing or resizing it with learned potentials"}, "ground_state": {"method": "r²SCAN+rVV10", "program": "dft", "energy_above_hull_meV_per_atom": 1, "magnetic_order": "none"}, "notes_on_the_results": {"notes": ["A separate calculation of its harmonic spectrum, by frozen waves, found no imaginary mode at its own wavevectors."]}, "run_times": {"this_property": ["r²SCAN+rVV10 relaxation in a fixed cell, 5 runs (8 atoms, 147 k-points): from 7 s (1 step) to 10 s (2 steps) on 16 vCPUs (AMD EPYC), summing to 42 s.", "r²SCAN+rVV10 finite-difference Γ-point phonons with their ground state, 4 runs (8 atoms): from 75 s (147 k-points) to 4.1 min (600 k-points) on 16 vCPUs (AMD EPYC), summing to 13 min.", "Together these used 3.6 vCPU-hours."]}}